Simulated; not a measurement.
{"step": "CHC(O)CHC(CH)O* → CHC(O)CC(CH)O* + H*", "face": "Ir(100)", "about": "Part of a network of reactions for the thermal atomic layer deposition of Ir on itself. The slab was cut from the crystal at rev-vdW-DF2's lattice (a = 3.859 Å), and is 7.7 Å thick, with its lowest 60% of atoms held. In rev-vdW-DF2 its surface energy is 22% above that of the lowest face that was tried, (111). In rev-vdW-DF2's tests of this slab with Cl, CO and an adatom, a finer k-mesh than the energies' moved an energy of adsorption by up to 0.009 eV (0.5%), a wider cell (where the site was the same) by 0.02 eV (0.9%), and more held layers by 0.06 eV (3.3%), where the percentages are of those energies' mean size. This face is as it was cut. A real clean Ir(100) takes on a denser, nearly hexagonal top layer, which many adsorbates undo, and which wasn't calculated.", "method": "Plane-wave PAW DFT in our DFT code. rev-vdW-DF2 made the structures and vibrations, from starts that learned potentials proposed, and r²SCAN+rVV10, optB88-vdW and RPBE are single points on those structures. optB88-vdW is close kin to rev-vdW-DF2, so their agreement shows little, and RPBE has no dispersion, so it binds large fragments too weakly. A star marks what is adsorbed. Each fragment is alone in its cell on a clean face, where a film that grows is crowded and rough. Energies are electronic, with no zero-point energy unless they say so. The slab is Ir80, with its lowest 48 atoms held, in a cell of 1.19 nm² by 25 Å, with a dipole correction. Its k-mesh is 2×2 shifted for structures and 3×3 shifted for energies, which are extrapolated from a Gaussian smearing of 0.2 eV. Each energy had a search for lower electronic states. rev-vdW-DF2's also tested for a magnet, and the other methods have spin only where it found one. Wavenumbers are with the slab held still, so by the reduced mass the stretch of a bond to one of its atoms is too low, by up to about half where that atom is much the lighter. Reactants and products are each at their lowest found, and apart, from runs that aren't among those timed here. Atoms count as bonded within 1.22 times the sum of their covalent radii plus 0.1 Å, and hollows of different stacking aren't told apart.", "search": "The learned potential PET-MAD began 18 scans and 40 guesses with the bonds half made, and refined the lowest, which it also tried at 24 other places. Another learned potential climbed from 32 copies of the lowest tops. A second search began from a low pose of CHC(O)CHC(CH)O* that DFT had relaxed, and DFT also tried pulling that apart. DFT tried 2 of the lowest paths, and a lower one may exist. Moves between sites and conformers are taken to be faster than the step. One calculator jumped between all these structures, which is the likely cause of any warning on its trajectory's energy.", "known_errors": ["Against 15 barriers of small molecules on Ru, Rh, Ir and NiAl, derived from measurements (three are those of functionals that match molecular beams, one of them RPBE), the mean absolute error was 0.41 eV (46% of the mean size) in rev-vdW-DF2, 0.50 (55%) in r²SCAN+rVV10, 0.35 (39%) in optB88-vdW and 0.16 (18%) in RPBE. On average rev-vdW-DF2 put the 7 from the gas 0.56 eV (77%) too low, the 5 splittings on the surface 0.29 eV (31%) too low and the 3 recombinations 0.28 eV (22%) too high. In rev-vdW-DF2, 29 differences between them of over 0.2 eV (0.87 on average) were 58% off, and 86% had the right sign. So rev-vdW-DF2 missed our pass mark (0.2 eV and 25%, with differences under 50% off and 85% right in sign). RPBE met it. Trends between faces are barely tested. No measured case had a halogen, a precursor or a large ligand, or was on Mo or a silicide.", "A random 162 steps were searched again on PET-MAD alone, about three times as hard and from another seed. In rev-vdW-DF2 its top was over 0.1 eV lower (about 14% of a typical barrier) in 24, and that much higher in 11. Only 10 of the lower ones were converged saddles that lead to the products, and those were at most 0.5 eV lower.", "As a test of the program alone, VASP made r²SCAN+rVV10 single points on the same structures for 1099 steps of smaller fragments without spin. Its barriers differed from our DFT code's by a mean 0.004 eV (0.6% of their mean size), and by at most 0.03."], "outcome": "On the lowest proposed path DFT found no saddle, and its start relaxed straight to the products. The top is no stationary point: DFT relaxed it with its reacting coordinates held where PET-MAD's path was highest, and with springs on any other bond within the adsorbate that was about to part.", "top_above_the_reactants_eV": {"r²SCAN+rVV10": 0.65, "optB88-vdW": 0.55, "RPBE": 0.19}, "reaction_energy_eV": {"rev-vdW-DF2": -0.39, "r²SCAN+rVV10": -0.35, "optB88-vdW": -0.41, "RPBE": -0.75, "range": "0.40 eV, 84% of their mean size (0.06 eV without RPBE)", "signs": "agree"}, "rates": {"about": "By transition-state theory, at kT/h over the highest in free energy of the top and the two sides, with no tunnelling, diffusion or count of equivalent paths. Where two fragments meet, a constant is per site, and is to be multiplied by both coverages. The adsorbate's atoms vibrate harmonically on a rigid slab, with imaginary modes and those under 50 cm⁻¹ raised to that, which understates the entropy of what is loosely bound.", "°C": [200, 300, 400], "forward": {"rev-vdW-DF2_zero_point_change_to_the_top_eV": -0.14, "rev-vdW-DF2_prefactor_over_the_top_at_300_°C_per_s": "1.1e+14", "log10_rate_constant_per_s": {"rev-vdW-DF2": [9.4, 10.3, 10.9], "r²SCAN+rVV10": [8.4, 9.5, 10.3], "optB88-vdW": [9.5, 10.4, 11.0], "RPBE": [13.0, 13.1, 13.1], "range": [4.6, 3.6, 2.8], "range_without_RPBE": [1.1, 0.9, 0.7]}}, "backward": {"rev-vdW-DF2_zero_point_change_to_the_top_eV": 0.0, "rev-vdW-DF2_prefactor_over_the_top_at_300_°C_per_s": "5.6e+12", "log10_rate_constant_per_s": {"rev-vdW-DF2": [2.6, 4.4, 5.6], "r²SCAN+rVV10": [2.0, 3.9, 5.3], "optB88-vdW": [2.5, 4.3, 5.6], "RPBE": [2.4, 4.0, 5.2], "range": [0.6, 0.5, 0.4], "range_without_RPBE": [0.6, 0.5, 0.3]}}}, "in_rev-vdW-DF2": {"apart": {"CHC(O)CHC(CH)O*": "C to 2 Ir (×2); C to 1 Ir (×3); O to 1 Ir (×2)", "CHC(O)CC(CH)O*": "C to 2 Ir (×3)", "H*": "H to 2 Ir"}, "along_the_path": {"top": {"eV_against_the_top_on_the_structures_mesh": 0.0, "parting_C5–H6_Å": 1.38, "bonded": "C to 2 Ir (×3); H to 1 Ir"}, "after": {"eV_against_the_top_on_the_structures_mesh": -0.9, "parting_C5–H6_Å": 2.85, "bonded": "C to 2 Ir (×3); H to 2 Ir"}}, "at_the_top": {"bonds_to_the_slab_Å": {"C1–Ir(s)": [2.08, 2.08], "C5–Ir(s)": [2.09, 2.18], "H6–Ir(s)": [1.66], "C8–Ir(s)": [2.08, 2.09]}, "own_bonds_Å": {"C1–C3": 1.51, "C3–O4": 1.21, "C3–C5": 1.54, "C5–H6": 1.38, "C5–C7": 1.54, "C7–C8": 1.51, "C7–O10": 1.21}, "bader_charge_e": -0.69, "bader_charges_e": {"C1": -0.29, "C3": 0.99, "O4": -1.01, "C5": -0.28, "C7": 0.99, "C8": -0.29, "O10": -1.01}, "work_function_eV": {"clean": 5.81, "with_it": 6.33}, "d_band_centre_of_the_bonded_atoms_when_clean_eV": -2.02, "largest_move_of_a_slab_atom_Å": 0.11, "wavenumbers_cm-1": "342i 42 89 151 288 314 328 384 388 412 418 502 550 665 693 700 733 821 826 849 862 1015 1039 1146 1148 1644 1668 1903 2989 2990", "structure_Å": "C1 0.00 0.00 1.63; H2 0.00 -0.86 2.32; C3 -0.23 1.27 2.42; O4 -0.57 1.23 3.58; C5 -0.03 2.59 1.65; H6 1.35 2.60 1.72; C7 -0.24 3.90 2.41; C8 0.00 5.17 1.63; H9 0.00 6.03 2.32; O10 -0.59 3.95 3.57; Ir(s) 1.37 -0.15 0.07; Ir(s) -1.36 -0.16 0.06; Ir(s) 1.47 2.59 0.06; Ir(s) -1.38 2.59 0.05; Ir(s) 1.37 5.32 0.07; Ir(s) -1.36 5.33 0.06"}}, "notes": ["Another path has a saddle in rev-vdW-DF2, at +0.58 eV from this top."], "run_times": ["a search for a fragment's poses with the learned potential PET-MAD (90 atoms): 698 s on 16 vCPUs (AMD EPYC).", "a search for a step's saddles with the learned potential PET-MAD, 2 runs (90 atoms): 858 to 1,285 s each on 16 vCPUs (Intel Xeon).", "rev-vdW-DF2 search for a saddle and its ends in our DFT code, with the learned potential PET-MAD choosing the steps, 3 runs (90 atoms): 1,318 to 4,478 s each on 16 vCPUs (Intel Xeon).", "rev-vdW-DF2 relaxation of a slab in our DFT code (80 atoms): 58 s on 16 vCPUs (Intel Xeon).", "rev-vdW-DF2 single point on a slab in our DFT code, with a search for lower electronic states, 3 runs (80 to 90 atoms): 29 to 1,445 s each on 16 vCPUs (AMD EPYC, Intel Xeon).", "r²SCAN+rVV10 single point on a slab in our DFT code, with a search for lower electronic states, 2 runs (80 to 90 atoms): 193 to 297 s each on 16 vCPUs (AMD EPYC, Intel Xeon).", "optB88-vdW single point on a slab in our DFT code, with a search for lower electronic states, 2 runs (80 to 90 atoms): 49 to 116 s each on 16 vCPUs (AMD EPYC).", "RPBE single point on a slab in our DFT code, with a search for lower electronic states, 2 runs (80 to 90 atoms): 56 to 113 s each on 16 vCPUs (AMD EPYC, Intel Xeon).", "searches for saddles and their ends with a learned potential, and not DFT (90 atoms): 10 s on one shared H100.", "rev-vdW-DF2 force constants of an adsorbate by finite differences in our DFT code, 2 runs (90 atoms): 818 to 2,648 s each on 16 vCPUs (Intel Xeon)."]}